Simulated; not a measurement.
{"formula": "Pd2Au5Ga", "space_group": "Pbam", "property": "relaxed structure and formation energy", "method": {"name": "r²SCAN", "program": "dft", "known_error": "On alloys and other crystals with few anions or none in our tests, it missed measured formation enthalpies by 0.05 eV per atom and volumes by 1.5% on average. Its competing phases and elements may have used any of our builds. Put on one zero, their energies agreed within 0.13 meV per atom in nine of ten, but about one magnetic run in fifty ended in another state."}, "notes": ["A learned potential took the relaxation's first steps, and DFT finished it. No distortion of lower symmetry was looked for, except any that an order of spins or orbitals brings, so the crystal may be unstable against one.", "The values with spin–orbit coupling rest on a further run, with no atom moved. All the others leave it out.", "The hull is built from a list of measured and predicted phases of these elements, in the same method. Most of those were relaxed by a learned potential and then loosely by DFT, which in a few left the potential's cell as it was.", "In our tests the cohesive energies of 22 transition metals missed by 0.4 eV per atom on average, and a compound carries its elements' errors in proportion.", "The states at the Fermi level are averaged over about 0.1 eV.", "A label such as Au1 counts that element's sites, in the structure's order.", "The formation energy is relative to fcc Pd (ferromagnetic in r²SCAN, unlike the real metal; the moments lower that metal by about 10 meV per Pd atom), fcc Au and α-Ga.", "Our list of phases has no other structure of this formula, so none was compared."], "structure": {"cell": {"a": 5.698, "b": 11.316, "c": 4.119}, "sites": [["Pd", "4g", 0.187, 0.3982, 0], ["Au", "2b", 0, 0, 0.5], ["Au", "4g", 0.1881, 0.1385, 0], ["Au", "4h", 0.0504, 0.7411, 0.5], ["Ga", "2d", 0, 0.5, 0.5]], "relaxed_in": "r²SCAN", "before_relaxation": {"source": "a calculated one from the Alexandria database", "space_group": "Pbam", "cell": {"a": 5.773, "b": 11.468, "c": 4.131}, "sites": [["Pd", "4g", 0.1939, 0.3949, 0], ["Au", "2b", 0, 0, 0.5], ["Au", "4g", 0.1967, 0.1361, 0], ["Au", "4h", 0.0468, 0.7433, 0.5], ["Ga", "2d", 0, 0.5, 0.5]]}}, "values": {"formation_energy_eV_per_atom": -0.206, "energy_above_hull_meV_per_atom": 36, "cohesive_energy_eV_per_atom": 3.72, "band_gap_eV": 0.0, "states_at_fermi_level_per_eV_per_atom": 0.26, "unenhanced_sommerfeld_coefficient_mJ_per_K2_per_mol_of_atoms": 0.61, "density_g_per_cm3": 15.85, "volume_Å3_per_atom": 16.6, "magnetic_order": "none", "formation_energy_with_spin_orbit_eV_per_atom": -0.209, "band_gap_with_spin_orbit_eV": 0.0, "states_at_fermi_level_with_spin_orbit_per_eV_per_atom": 0.27, "dimensions_of_bonding": 3, "is_polar": false, "nearest_neighbours_Å": {"Pd–Ga": 2.59, "Au–Ga": 2.74, "Au–Au": 2.79}, "neighbours": {"Pd": "2 Ga at 2.59 Å and 10 Au at 2.81 to 3.10 Å", "Au1": "6 Au (4 at 2.80 and 2 at 2.94 Å), 2 Ga at 2.85 Å and 4 Pd at 2.96 Å [cuboctahedron]", "Au2": "6 Au (2 at 2.79, 2 at 2.80 and 2 at 2.82 Å), 4 Pd at 2.81 to 2.94 Å and 2 Ga at 3.14 Å [cuboctahedron]", "Au3": "1 Ga at 2.74 Å, 7 Au at 2.79 to 2.94 Å and 4 Pd (2 at 2.93 and 2 at 3.10 Å) [cuboctahedron]", "Ga": "4 Pd at 2.59 Å and 8 Au (2 at 2.74, 2 at 2.85 and 4 at 3.14 Å) [distorted cuboctahedron]"}, "shortest_distances_of_other_pairs_Å": {"Pd–Pd": 3.14}, "lowest_mixture_of_other_formulas": [{"formula": "Au", "share_of_atoms": 0.625}, {"formula": "Pd2Ga", "space_group": "Pnma", "share_of_atoms": 0.375, "formation_energy_eV_per_atom": -0.645, "structure_is_from": "the Materials Project"}], "energy_above_that_mixture_meV_per_atom": 36}, "notes_on_the_results": {"notes": ["No lower state came from starting with parallel spins.", "Its electrons could fill whole bands, but these overlap the next by at least 1.11 eV."]}, "run_times": {"relaxation_and_ground_state": ["The learned potential PET-MAD, first guess at the structure, which DFT may not use (16 atoms): 21 s on 4 vCPUs (Intel Xeon).", "r²SCAN single point, 2 runs (16 atoms): 31 s (150 k-points, light settings) and 42 s (32 k-points, spin-polarised) on 4 vCPUs (Intel Xeon).", "r²SCAN single point, 3 runs (16 atoms): from 17 s to 21 s (both of those: 150 k-points, spin-polarised, light settings) on 16 vCPUs (Intel Xeon), summing to 58 s.", "r²SCAN relaxation, 2 runs (16 atoms, 5 steps): 21 s (140 k-points) and 50 s (324 k-points) on 16 vCPUs (Intel Xeon).", "r²SCAN single point with band energies (16 atoms, 180 k-points, bands at 156 k-points): 60 s on 16 vCPUs (Intel Xeon).", "r²SCAN single point with density of states (16 atoms, 72 k-points, 576-point k-mesh for the density of states): 24 s on 16 vCPUs (Intel Xeon).", "r²SCAN+SOC single point with density of states (16 atoms, 72 k-points, 576-point k-mesh for the density of states): 66 s on 16 vCPUs (Intel Xeon).", "Together these used 81 vCPU-minutes."]}}